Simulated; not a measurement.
{"formula": "Dy4Te3S4", "space_group": "C2/m", "property": "point defect", "of": {"defect": "S vacancy", "site": ["S", "4g", 0, 0.2824, 0]}, "method": {"name": "HSE06 supercell at one k-point, with the atoms held where r²SCAN+rVV10 left them after a search in PBEsol, and corrected for its size", "program": "VASP 6.6.1, with our DFT code for the band gap and the permittivities, and pydefect 0.10.1 for the correction", "known_error": "Seven anion vacancies' levels were 0.5 eV from measured ones on average."}, "notes": ["The remaining notes are on the crystal's structure and ground state.", "Dy is calculated as trivalent, with its 4f electrons held in the core, so their moment and levels are left out. Its PAW file is pslibrary's, regenerated with an added f projector that was set by agreement with VASP.", "The gap in r²SCAN+rVV10 is typically 20 to 30% too narrow, by our tests.", "The ground state's values with spin–orbit coupling are our DFT code's without it, plus the changes that VASP finds in r²SCAN, since our DFT code can't add it with our PAW files that hold 4f electrons in the core."], "caution": "Some of these results are doubtful; see the notes after them.", "structure": {"cell": {"a": 6.693, "b": 13.771, "c": 6.68, "beta": 103.2}, "sites": [["Dy", "8j", 0.2394, 0.3394, 0.744], ["Te", "2a", 0, 0, 0], ["Te", "4i", 0.3673, 0, 0.6348], ["S", "4g", 0, 0.2824, 0], ["S", "4h", 0, 0.2113, 0.5]], "relaxed_in": "r²SCAN+rVV10", "starting_structure": "a calculated one from the Materials Project"}, "values": {"host_band_gap_eV": 2.07, "stable_charges": [2, 0, -2], "further_charges_may_be_stable": true, "transition_levels": [{"charges": "+2/0", "above_valence_band_eV": 1.5, "below_conduction_band_eV": 0.57}, {"charges": "0/-2", "above_valence_band_eV": 1.93, "below_conduction_band_eV": 0.14}]}, "ground_state": {"method": "r²SCAN+rVV10", "program": "our DFT code", "energy_above_hull_meV_per_atom": 0, "magnetic_order_without_4f_moments": "none"}, "notes_on_the_results": {"notes": ["Charges from +2 to −2 were calculated, in a supercell of 55 atoms whose images lie 10.7 Å apart. There, at one mean-value k-point, away from Γ, VASP relaxed 13 defect structures with PBEsol, and then, with r²SCAN+rVV10, the best at each charge that the defect held. A relaxation stops, often at its first step in the second functional, once it is predicted to gain under 4 meV more in the first or 8 meV in the second, and that gain is counted. One that runs out of steps may have up to 50 meV left. The size correction (after Kumagai and Oba) uses a static permittivity taken as 13 to 42 by axis. In our DFT code's perturbation theory with r²SCAN a polar vibration is too near zero in frequency to fix the permittivity, and that vibration is taken as real and very soft. Of two sites it is on the one that is lowest at a charge of 0, by 0.68 eV in PBEsol. Its other charges were started only there, and on another site its levels may differ.", "VASP then ran HSE06 on five of the defect's structures and on the perfect cell, with the atoms held. Those are the states that were stable in r²SCAN or might become so, and the hybrid hasn't tested any other charge. The valence-band top is the perfect cell's highest level, moved by r²SCAN's step from its k-point to the true top, and the gap of 2.1 eV is HSE06's by our DFT code. These values leave out spin–orbit coupling, which narrows the ground state's gap by 0.06 eV. The 4f electrons of Dy are held in the core, so any band edge, level or trapping that they would bring is left out.", "As the Fermi level rises through the gap, the defect's charge goes from +2 to 0, then −2. (+2/0) lies 1.50 eV above the valence-band top and 0.57 eV below the conduction-band bottom. It takes more than one electron at once, but there the charge +1 lies 0.03 eV higher, so near that a negative U isn't shown. (0/−2) lies 1.93 eV above the valence-band top and 0.14 eV below the conduction-band bottom. It takes more than one electron at once (negative U), and there the charge −1 lies 0.11 eV higher.", "Counting from the valence-band top, the study from r²SCAN+rVV10's energies, in the same gap, has (+2/+1) at 1.33 eV; (+1/0) at 1.36 eV; (0/−2) at 1.80 eV. Not all of that study's levels are settled.", "At a charge of 0, its 4 nearest Dy (at first 2.72 Å away) move about 0.3 Å outwards, and 6 atoms have between them formed 3 Te–Te bonds of 3.08 to 3.26 Å. At a charge of −2, its 4 nearest Dy (at first 2.72 Å away) move by 0.3 to 0.5 Å outwards, and 6 atoms have between them formed 3 Te–Te bonds of 3.12 to 3.30 Å. At a charge of +2, its 4 nearest Dy (at first 2.72 Å away) move about 0.3 Å outwards, and 4 atoms have between them formed 2 Te–Te bonds of 3.29 Å.", "That near the conduction-band bottom, and at so high a charge, (0/−2) may not lie in the gap at all, given the error of the correction for the cell's size."]}, "run_times": {"this_property": ["Our DFT code, r²SCAN single point, 2 runs (11 atoms): 9 s (36 k-points) and 22 s (135 k-points) on 4 vCPUs (AMD EPYC).", "Our DFT code, r²SCAN single point with band energies (11 atoms, 36 k-points, bands at 81 k-points): 9 s on 16 vCPUs (AMD EPYC).", "Our DFT code, r²SCAN single point with band energies, 2 runs (11 atoms): 14 s (80 k-points, bands at 4 k-points) and 16 s (36 k-points, bands at 36 k-points) on 4 vCPUs (AMD EPYC).", "Our DFT code, HSE06 single point with band energies (11 atoms, 36 k-points, bands at 5 k-points): 2.8 min on 16 vCPUs (AMD EPYC).", "Our DFT code, r²SCAN DFPT Γ-point phonons, permittivity and Born charges with their ground state (11 atoms, 60 k-points, 96-point k-mesh for the field's response in a reduced basis, 1,280-point k-mesh for the sum of the electric susceptibility): 6.1 min on 16 vCPUs (AMD EPYC).", "Our DFT code, r²SCAN DFPT Γ-point phonons with their ground state (11 atoms, 240 k-points): 16 min on 16 vCPUs (AMD EPYC).", "pydefect, finite-size charge corrections, 18 runs: 2 to 3 s each on 4 vCPUs, summing to 42 s.", "Its runs, timed or not, include those on the perfect crystal, and the semilocal search for the defect's structures."]}}